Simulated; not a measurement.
{"formula": "Mg2Co3Ni", "space_group": "R-3m", "property": "orbital make-up of the electronic states", "method": {"name": "r²SCAN, with Löwdin's projections of the states", "program": "our DFT code", "known_error": "In our tests on 61 crystals, our DFT code and VASP agreed within 0.05 eV on a centre and 1 point on a share nine times in ten, but another choice of orbitals often changes a share by 10 to 60% of itself, and typically moves a centre by 0.1 eV, or by 0.3 for an early metal's d and 0.7 for a metal's p."}, "notes": ["Our DFT code projects the states on free atoms' orbitals, made orthogonal by Löwdin's method, and our own script averages over energy, so counts and shares are approximate.", "A shell's centre is the mean energy of the middle 80% of its filled states, over all its element's atoms, and its marks are the means around their 10% and 90% points. Its count includes its share of the bonds, so a formally empty shell has one too.", "Energies are from the Fermi level, and states are counted down to −12 eV. A shell may have gaps between its marks, so its centre is a mean and needn't be a level. Weight in a distant band can pull a mark far out, and the centre too.", "Densities of states are of both spins, and are converged to about 5%, except beside narrow peaks and in dips. Those at the Fermi level are averaged over about 0.1 eV, so beside a steep edge they take in its tail.", "The rest of the states lies in shells that aren't named, such as most elements' outer s, or in no orbital, as between the atoms. Most metals' empty p shells aren't projected on, so their neighbours' counts and shares take in part of that weight.", "The remaining notes are on the crystal's structure and ground state.", "r²SCAN puts the magnetic metals Cr, Fe and Co too low in energy beside many of their compounds, so one that has been made can seem unstable, most of all where that element is among its competing phases.", "r²SCAN can give a metal moments that are too large, or that the real one lacks, and can choose the wrong order."], "values": {"filled_shells": {"Co 3d": {"electrons_per_atom": 7.9, "centre_eV": -2.62, "lower_mark_eV": -4.4, "upper_mark_eV": -0.8}, "Ni 3d": {"electrons_per_atom": 8.9, "centre_eV": -2.16, "lower_mark_eV": -3.7, "upper_mark_eV": -0.8}}, "states_at_the_fermi_level_per_eV_per_atom": 0.71, "mean_states_per_eV_per_atom_in_ranges_from_the_fermi_level": {"−1.5 to 0 eV": 0.95, "−0.3 to 0 eV": 0.75, "0 to 0.3 eV": 0.69, "0 to 1.5 eV": 0.81}, "shares_at_the_fermi_level_percent": {"Co 3d": 61, "Ni 3d": 15, "the rest": 23}, "states_at_the_fermi_level_per_eV_per_atom_of_its_element": {"Co 3d": 0.87, "Ni 3d": 0.66}}, "structure": {"cell": {"a": 4.748, "c": 12.18}, "sites": [["Mg", "6c", 0, 0, 0.3741], ["Co", "9d", 0.5, 0, 0.5], ["Ni", "3a", 0, 0, 0]], "relaxed_in": "r²SCAN", "starting_structure": "a calculated one from the Alexandria database"}, "ground_state": {"method": "r²SCAN", "program": "our DFT code", "energy_above_hull_meV_per_atom": 50, "magnetic_order": "ferromagnetic"}, "notes_on_the_results": {"notes": ["Within 1.5 eV of the Fermi level the density of states, per eV and atom and averaged over about 0.1 eV, is highest (1.21) at the lower end of that range. Within 1.5 eV of the Fermi level it is lowest (0.50) at the upper end of that range."]}, "run_times": {"this_property": ["Our DFT code, r²SCAN single point with density of states (6 atoms, 9×9×9 k-mesh, 17×17×17 k-mesh for the density of states, spin-polarised): 33 s on 16 vCPUs (AMD EPYC)."]}}